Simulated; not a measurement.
{"formula": "YAcGeO5", "space_group": "C2/c", "property": "effective masses", "method": {"name": "r²SCAN without spin–orbit coupling or phonons, as the bare bands' conductivity masses, averaged over each edge's carriers at 300 K", "program": "The DFT code and BoltzTraP2 26.3.1", "known_error": "In our tests against HSE06 with spin–orbit coupling, r²SCAN's mean masses were 8% off for the electrons of 12 semiconductors and 13% off for the holes of nine, which were mostly too light."}, "notes": ["A carrier's mass is the harmonic mean over directions.", "The distance to the next band is the least at one k-point, among the states within 0.1 eV of the edge.", "Values are capped at 50 mₑ. A heavier mass is only rough, and the interpolation's noise can make it far too light.", "Coordinates of k are in the reciprocal axes of the conventional cell.", "The remaining notes are on the crystal's structure and ground state.", "The gap in r²SCAN is typically 20 to 30% too narrow, by our tests."], "values": {"electron_mass_mₑ": 0.4, "electron_masses_by_direction_mₑ": {"at 10° from the normal to the bc plane": 0.38, "along b": 0.4, "at 10° from c": 0.43}, "electron_density_of_states_mass_mₑ": 0.39, "effective_density_of_conduction_states_at_300_K_per_cm3": 6.2e+18, "conduction_bottom_at": "Γ", "distance_to_the_next_conduction_band_eV": 1.38, "hole_mass_mₑ": 2.0, "hole_masses_by_direction_mₑ": {"along c": 0.7, "along b": 34, "normal to the bc plane": "over 50"}, "hole_density_of_states_mass_mₑ": 6.9, "effective_density_of_valence_states_at_300_K_per_cm3": 4.6e+20, "valence_top_at": "zone-boundary point k = (0, 1, 0)", "distance_to_the_next_valence_band_eV": 0.16}, "structure": {"cell": {"a": 7.076, "b": 9.787, "c": 7.548, "beta": 110.38}, "sites": [["Y", "4a", 0, 0, 0], ["Ac", "4e", 0, 0.3346, 0.25], ["Ge", "4e", 0, 0.6797, 0.25], ["O", "4e", 0, 0.0993, 0.25], ["O", "8f", 0.1146, 0.2145, 0.6266], ["O", "8f", 0.1644, 0.4304, 0.9209]], "relaxed_in": "r²SCAN", "starting_structure": "a calculated one from the Alexandria database"}, "ground_state": {"method": "r²SCAN", "program": "dft", "energy_above_hull_meV_per_atom": 39, "magnetic_order": "none"}, "notes_on_the_results": {"notes": ["Holes, whose edge lies at the zone-boundary point k = (0, 1, 0): 0.70 mₑ along c, 33.9 along b and 210 normal to the bc plane, with a harmonic mean of 2.04. Their density-of-states mass, with all bands and valleys, is 6.94 mₑ. At the edge's own wavevector, the next band lies 0.33 eV lower. Among the states within 0.1 eV of the edge, that vertical distance falls to about 0.16 eV."]}, "run_times": {"this_property": ["r²SCAN single point with band energies, 5 runs (16 atoms, 45 k-points): from 13 s (bands at 72 k-points) to 55 s (bands at 320 k-points) on 16 vCPUs (Intel Xeon), summing to 3.0 min.", "r²SCAN single point with band energies (16 atoms, 45 k-points, bands at 35 k-points): 30 s on 4 vCPUs (Intel Xeon).", "BoltzTraP2, band interpolation and Boltzmann transport (16 atoms, 4 bands, 620 irreducible k-points): 24 s on 4 vCPUs (Intel Xeon).", "Together these used 52 vCPU-minutes."]}}